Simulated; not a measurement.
{"material": "amorphous As₂₉Sb₁₀In₉Se₅₂", "nominal_atomic_percent": {"As": 29.0, "In": 9.0, "Sb": 10.0, "Se": 52.0}, "how_its_cells_were_made": "A learned potential (a NEP) cooled 6 melts of about 100 atoms (starting temperature 1200 K) at 0.7 K/ps, under 0.3 GPa, and another, PET-MAD, annealed them. VASP, in r²SCAN+rVV10 without spin, then relaxed each glass's atoms and volume at 0 K. The melts were cooled under a load, which was chosen to bring six trial glasses near their measured densities. So fast a quench leaves more disorder than a real glass has, and the composition may really crystallise or unmix.", "cell": "Number 1 of 6. One cell's values scatter about the glass's.", "atoms_in_the_cell": {"As": 29, "In": 9, "Sb": 10, "Se": 52}, "structure": {"method": "A learned potential's quench, last relaxed in r²SCAN+rVV10 by our DFT code.", "cubic_cell_side_angstrom": 14.315, "positions_angstrom": {"As": [[12.59, 3.6, 0.74], [13.69, 12.39, 13.3], [0.03, 7.57, 1.95], [0.24, 0.63, 6.63], [10.76, 10.94, 13.47], [13.73, 5.24, 13.57], [4.08, 4.06, 11.12], [1.51, 4.39, 2.54], [12.45, 3.73, 10.36], [4.51, 5.59, 13.07], [1.63, 6.67, 3.67], [13.87, 11.98, 7.33], [13.46, 4.02, 2.96], [12.64, 6.31, 3.28], [10.45, 9.22, 5.2], [1.33, 0.51, 8.84], [8.89, 11.1, 5.66], [4.37, 9.63, 1.94], [1.3, 5.93, 0.61], [14.04, 9.81, 11.0], [0.23, 3.63, 11.86], [10.81, 5.27, 0.48], [9.47, 12.34, 3.53], [9.85, 8.43, 2.82], [11.08, 5.52, 11.48], [0.87, 1.11, 13.0], [6.44, 0.74, 1.43], [4.43, 3.74, 0.42], [5.14, 7.15, 5.16]], "In": [[10.76, 9.72, 9.52], [2.11, 10.19, 13.57], [10.6, 5.91, 7.82], [7.18, 6.07, 1.08], [6.03, 13.77, 8.47], [6.03, 0.79, 11.95], [12.48, 0.55, 1.18], [8.34, 12.3, 10.97], [9.48, 2.0, 2.92]], "Sb": [[4.43, 4.43, 7.85], [3.97, 0.76, 5.3], [3.08, 13.17, 1.91], [13.12, 3.58, 6.35], [7.82, 4.76, 5.03], [4.68, 11.14, 5.52], [8.95, 1.41, 9.41], [6.03, 7.8, 7.69], [7.89, 9.05, 12.92], [2.64, 11.05, 9.25]], "Se": [[7.66, 2.19, 4.74], [11.95, 1.26, 3.84], [14.31, 12.93, 9.53], [11.09, 11.82, 11.19], [2.22, 13.38, 4.4], [10.38, 4.61, 5.62], [6.92, 5.82, 12.8], [6.17, 13.7, 5.8], [11.64, 11.22, 7.46], [6.41, 1.96, 9.35], [7.64, 8.55, 1.79], [14.07, 6.64, 5.21], [2.07, 10.39, 1.97], [8.78, 0.65, 11.88], [0.85, 1.55, 0.96], [10.8, 10.57, 2.39], [7.03, 4.94, 7.54], [13.92, 9.3, 13.36], [12.72, 8.08, 10.02], [3.44, 8.82, 5.0], [5.09, 5.15, 2.26], [9.23, 4.66, 2.16], [10.44, 8.56, 13.24], [5.59, 13.58, 14.09], [3.6, 1.89, 11.94], [10.1, 3.87, 12.96], [1.84, 4.92, 10.64], [3.71, 5.23, 5.51], [1.29, 2.8, 6.16], [13.59, 12.5, 1.37], [3.29, 13.8, 7.82], [8.74, 13.3, 8.45], [9.84, 0.54, 0.89], [5.65, 12.66, 10.81], [13.17, 5.2, 8.54], [4.34, 1.26, 2.57], [9.53, 8.2, 7.27], [12.86, 0.43, 12.68], [12.52, 1.43, 7.68], [1.75, 12.7, 12.74], [11.18, 13.48, 4.82], [8.18, 9.61, 10.25], [8.4, 11.59, 13.69], [6.93, 9.86, 5.0], [4.06, 6.72, 8.99], [5.26, 11.83, 2.68], [4.99, 10.31, 8.22], [1.1, 10.11, 7.37], [4.6, 9.53, 13.83], [9.3, 5.18, 9.91], [2.02, 8.97, 10.86], [6.61, 2.74, 14.29]]}}, "density": {"method": "The volume that VASP's r²SCAN+rVV10 gave after the learned potential's quench.", "known_error": "It was about 4% under the measured density in 32 chalcogenide glasses and films.", "g_per_cm3": 4.83}, "thermal_conductivity": {"method": "Calculated by the harmonic theory of Allen and Feldman, in r²SCAN+rVV10 without spin, by our plane-wave PAW DFT code. That relaxed the cell's atoms again at its volume, to 0.003 eV/Å, and found its force constants by perturbation theory, at 300 eV and Γ. They were interpolated to 4×4×4 wavevectors, with the long-ranged forces of the Born charges. A mode's diffusivity sums its couplings to the others by the heat flux, and we gave that sum's delta function a Gaussian's standard deviation of 0.39 meV, which is four spacings of the lower half of the modes. The modes have Bose–Einstein statistics, and the structure is frozen at every temperature. Anharmonicity, the long free paths of sound waves, any electrons' heat and a film's interfaces are left out.", "known_error": "It usually reads low, and it failed its check on changes. For about 35 chalcogenide glasses and films at room temperature, it gave a median of about 0.75 of the measured value, and 0.6 to 1.15 for eight in ten. Most bulk selenides read about 0.7, as did Ge₂Sb₂Te₅, the best-measured film, while one laboratory's films and two Te-rich glasses mostly read high. It followed the changes among bulk Ge–Ga–Se glasses, but among like tellurides it did worse than assuming none. Other temperatures are unchecked, and many such glasses soften or crystallise below 600 K.", "at_300_k_w_per_m_k": 0.154, "along_x_y_and_z_at_300_k_w_per_m_k": [0.151, 0.142, 0.171], "by_temperature_w_per_m_k": {"100 K": 0.138, "150 K": 0.148, "200 K": 0.151, "250 K": 0.153, "300 K": 0.154, "400 K": 0.155, "500 K": 0.156, "600 K": 0.156}}, "dielectric_response": {"method": "Perturbation theory in r²SCAN+rVV10 by our DFT code, on one shifted k-point, with the ions' part from the harmonic modes at Γ. One soft mode can dominate that part in a cell.", "known_error": "These weren't checked against measurements, and defect levels in a quenched cell's gap can inflate them. In 99 chalcogenide cells the electronic constant was a median 6% above that of a method in VASP, and the static one 9%. In this cell, the program warned that the k-points may be too few for this response.", "electronic_dielectric_constant": 9.53, "static_dielectric_constant": 19.0, "mean_born_charges_e": {"As": 1.02, "In": 3.16, "Sb": 3.23, "Se": -1.74}}, "run_times": ["r²SCAN+rVV10 relaxation, perturbation theory with a field and Allen–Feldman sums in our DFT code (100 atoms): 1,076 s on 16 vCPUs (AMD EPYC)."]}